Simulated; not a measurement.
{"formula": "Ba3SrTa2O9", "space_group": "P-3m1", "property": "effective masses", "method": {"name": "r²SCAN without spin–orbit coupling or phonons, as the bare bands' conductivity masses, averaged over each edge's carriers at 300 K", "program": "The DFT code and BoltzTraP2 26.3.1", "known_error": "In our tests against HSE06 with spin–orbit coupling, r²SCAN's mean masses were 8% off for the electrons of 12 semiconductors and 13% off for the holes of nine, which were mostly too light."}, "notes": ["A carrier's mass is the harmonic mean over directions.", "The distance to the next band is the least at one k-point, among the states within 0.1 eV of the edge.", "Spin–orbit coupling on its heavy atoms can change the masses markedly.", "The remaining notes are on the crystal's structure and ground state.", "In a wide-gap oxide of Ti, V, Nb, Ta, Mo or W, the gap in r²SCAN is typically 0 to 15% below the measured edge of absorption, by our tests.", "With spin–orbit coupling a gap in r²SCAN is usually too narrow, so it needn't be nearer the real one than the gap without."], "structure": {"cell": {"a": 5.962, "c": 7.572}, "sites": [["Ba", "1a", 0, 0, 0], ["Ba", "2d", "1/3", "2/3", 0.3107], ["Sr", "1b", 0, 0, 0.5], ["Ta", "2d", "1/3", "2/3", 0.8354], ["O", "3e", 0.5, 0, 0], ["O", "6i", 0.1781, 0.8219, 0.7001]], "relaxed_in": "r²SCAN", "starting_structure": "a calculated one from the Materials Project"}, "values": {"electron_mass_mₑ": 0.91, "electron_masses_by_direction_mₑ": {"in the ab plane": 0.86, "along c": 1.0}, "electron_density_of_states_mass_mₑ": 2.0, "effective_density_of_conduction_states_at_300_K_per_cm3": 7.2e+19, "conduction_bottom_at": "Γ", "distance_to_the_next_conduction_band_eV": 0.02, "hole_mass_mₑ": 2.9, "hole_masses_by_direction_mₑ": {"in the ab plane": 2.6, "along c": 3.9}, "hole_density_of_states_mass_mₑ": 8.8, "effective_density_of_valence_states_at_300_K_per_cm3": 6.5e+20, "valence_top_at": "A", "distance_to_the_next_valence_band_eV": 0.0}, "ground_state": {"method": "r²SCAN", "program": "dft", "energy_above_hull_meV_per_atom": 0, "magnetic_order": "none"}, "notes_on_the_results": {"notes": ["Three bands meet at the valence top."]}, "run_times": {"this_property": ["r²SCAN single point with band energies, 3 runs (15 atoms, 48 k-points): from 5 s (bands at 1 k-point) to 11 s (bands at 55 k-points) on 4 vCPUs (AMD EPYC), summing to 26 s.", "r²SCAN single point with band energies, 4 runs (15 atoms, 48 k-points): from 10 s (bands at 233 k-points) to 24 s (bands at 320 k-points) on 16 vCPUs, summing to 57 s.", "BoltzTraP2, band interpolation and Boltzmann transport (15 atoms, 10 bands, 542 irreducible k-points): 21 s on 4 vCPUs (Intel Xeon).", "Together these used 18 vCPU-minutes."]}}